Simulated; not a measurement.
{"formula": "AlTi3N4", "space_group": "Pm-3m", "property": "dilute substitutional solute", "of": {"solute": "Mg"}, "method": {"name": "r²SCAN supercell, relaxed in a fixed cell and corrected for its strain", "program": "dft", "known_error": "In pure non-magnetic metals, plain r²SCAN missed 22 measured heats of solution by 0.13 eV on average and up to 0.5, 32 changes of volume by 0.6 Å³ and up to 3.8, with transition metals' the worst, and 18 bindings with a vacancy by 0.07 eV and up to 0.2, and all three heats at saturation were 0.3 to 0.7 eV too high; no compound was checked."}, "notes": ["One atom of Mg took the place of one of Al or Ti or N in a supercell of 72 atoms that repeats every 9.4 Å, and the atoms were relaxed in the fixed cell. Each of four unlike sites was calculated.", "No site between the atoms was calculated. Each relaxation kept its starting symmetry, so a lower form with less would have been missed. Zero-point motion and the entropy of vibrations are left out.", "Only the kinds of vacancy beside the solute were calculated, and the host's commonest may be another.", "An element's sites are numbered in the order in which the structure lists them."], "values": {"replaces": "Al", "heat_of_solution_from_its_element_eV": -3.69, "chemical_potential_of_the_replaced_atom_for_that_heat_from_its_element_eV": -2.23, "heat_of_solution_at_saturation_eV": -2.13, "change_of_volume_Å3_per_solute_atom": 2.0, "strongest_binding_with_a_neighbouring_vacancy_that_is_not_rare_at_that_chemical_potential_eV": -0.6, "that_vacancy_is_of": "Al"}, "structure": {"cell": {"a": 4.201}, "sites": [["Al", "1a", 0, 0, 0], ["Ti", "3c", 0, 0.5, 0.5], ["N", "1b", 0.5, 0.5, 0.5], ["N", "3d", 0.5, 0, 0]], "relaxed_in": "r²SCAN", "starting_structure": "an ordered model of a disordered alloy, made by putting other elements into a structure from the Materials Project or the Crystallography Open Database and relaxing it with the learned potential PET-OMat"}, "ground_state": {"method": "r²SCAN", "program": "dft", "energy_above_hull_meV_per_atom": 169, "magnetic_order": "none"}, "notes_on_the_results": {"notes": ["Its heat of solution on Al is −3.69 eV, counted from hcp Mg (space group P6_3/mmc), so dissolving it gives off heat. That is for the growth of the host that favours the solute most, with a chemical potential, counted from the element at 0 K, of −2.23 eV for Al, in equilibrium with N₂ gas at 1000 K and 1 bar and solid TiN from the Materials Project. It would be −2.05 eV on Ti, 7.69 eV on N1 and 9.16 eV on N2, in the growth that favours each. So those differences aren't site preferences. In a growth in which the host is poorest in Al, the Mg prefers the site of Al to that of Ti by 1.64 eV. In a growth in which the host is poorest in Ti, the Mg prefers the site of Al to that of Ti by 1.64 eV. In a growth in which the host is poorest in N, the Mg prefers the site of Al to that of Ti by 1.64 eV. At saturation the heat on Al is −2.13 eV, with chemical potentials, counted from the elements at 0 K, of −1.56 eV for Mg and −2.23 eV for Al, in equilibrium with solid AlN from the Materials Project and solid MgTi₅N₆ from Alexandria. That heat depends on how stable solid MgTi₅N₆ really is, for which only a predicted structure was used. With little or no cost even then, it may dissolve far beyond the dilute limit, or form a compound that isn't listed. The host lies 169 meV per atom above its competing phases, which set the chemical potentials. Its own atoms' are on average that much higher, and one element's may be several times that, which would shift the heats.", "Relaxing moves the nearest atoms: 6 N by 0.10 Å outwards on average. By the cell's stress and the host's bulk modulus, each atom of Mg would swell the crystal by 2.0 Å³, or 21% of a mean atom's volume. No moment was put on the solute.", "Its binding energy with a vacancy of Al at 4.20 Å is −0.60 eV, so they repel. There the Mg, which is on Al, moves 0.04 Å away from the empty site. With other neighbours it is −0.48 eV for N2 at 2.10 Å. Each is counted from the solute and the vacancy in cells of their own, with every cell corrected for its strain. A lone vacancy takes −3.48 eV on Al and 2.05 eV on N2, in the growth for which the heat of solution is given. A kind that takes over 0.3 eV more than the cheapest is rare, and its binding doesn't count."]}, "run_times": {"this_property": ["Choice of a supercell: 2 s on 16 vCPUs (AMD EPYC).", "r²SCAN single point (8 atoms, 1,944 k-points): 44 s on 4 vCPUs (AMD EPYC).", "r²SCAN single point, 18 runs: from 16 s (8 atoms, 1,944 k-points) to 4.5 min (71 atoms, 6×6×6 k-mesh) on 16 vCPUs (AMD EPYC), summing to 26 min.", "r²SCAN relaxation in a fixed cell, 16 runs (3×3×3 k-mesh): from 20 s (72 atoms, 4 steps) to 75 s (71 atoms, 8 steps) on 16 vCPUs (AMD EPYC), summing to 11 min.", "Together these used 10 vCPU-hours.", "Its runs, timed or not, include those on the perfect crystal, but not any shared ones behind its elements' energies and its competing phases."]}}